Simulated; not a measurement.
{"formula": "ScMn6Ge6", "space_group": "P6/mmm", "property": "surface energy and work function", "of": {"face": "(1 0 -1 1)", "termination": "2 Ge, with 3 Mn at 0.33 Å beneath it as cut"}, "method": {"name": "r²SCAN on a slab", "program": "dft", "known_error": "In our r²SCAN tests on four faces of Fe and Ni, work functions were 0.25 to 1.0 eV too low, and Fe's mean surface energy matched measurement; other magnets' are untested."}, "notes": ["The slab was started in the crystal's magnetic order, and no other was tried at the face.", "The surface stress is rough: in our test on one face of a metal, it went from 0.8 to 1.9 N/m with the mesh and the thickness.", "The moments are sizes, for each element's outermost atoms, however deep those lie. Each is within a sphere whose radius is about 0.4 of its atom's shortest bond, so a change in that bond at the face changes the value by that alone.", "The slab is bare and stoichiometric. A learned potential (PET-OMat) chose its cut and starting positions, from which r²SCAN relaxed it. A reconstruction may have been missed, and no other thickness was tried.", "The remaining notes are on the crystal's structure and ground state.", "r²SCAN can give a metal moments that are too large, or that the real one lacks, and can choose the wrong order."], "values": {"surface_energy_J_per_m2": 1.47, "work_function_eV": 4.57, "tensile_surface_stress_averaged_over_directions_N_per_m": 0.5, "outer_atoms_move_out_from_slab_middle_A": {"Ge": {"least": -0.06, "greatest": 0.09}}, "moment_within_spheres_of_topmost_atoms_μB": {"Mn": 3.56}, "their_moment_within_spheres_in_the_crystal_μB": {"Mn": 2.42}}, "structure": {"cell": {"a": 5.125, "c": 8.086}, "sites": [["Sc", "1a", 0, 0, 0], ["Mn", "6i", 0.5, 0, 0.2502], ["Ge", "2c", "1/3", "2/3", 0], ["Ge", "2d", "1/3", "2/3", 0.5], ["Ge", "2e", 0, 0, 0.3388]], "relaxed_in": "r²SCAN", "starting_structure": "a measured one from the Crystallography Open Database", "slab": {"atoms": 78, "thickness_A": 11.7, "surface_cell": {"a": 5.12, "b": 18.45, "gamma": 90.0}}}, "ground_state": {"method": "r²SCAN", "program": "dft", "energy_above_hull_meV_per_atom": 3, "magnetic_order": "antiferromagnetic"}, "notes_on_the_results": {"notes": ["The cut breaks 21.2 Mn–Ge (2.50 to 2.66 Å), 8.5 Mn–Mn (2.56 Å), 8.5 Sc–Mn (3.26 Å), 4.2 Sc–Ge (2.96 Å) and 2.1 Ge–Ge (2.61 Å) bonds per nm², for the two new faces together."]}, "run_times": {"this_property": ["The learned potential PET-OMat, first guess at the structure, which DFT may not use (26 atoms): 11 s on 4 vCPUs (AMD EPYC).", "The learned potential PET-OMat, screening and relaxations of candidate slabs, 3 runs (at most 96 atoms): from 53 s to 88 s (both of those: 1 face) on 16 vCPUs (AMD EPYC), summing to 3.7 min.", "r²SCAN relaxation in a fixed cell (26 atoms, 64 k-points, spin-polarised, cell with vacuum, 4 steps): 2.3 min on 4 vCPUs (Intel Xeon Platinum 8488C).", "r²SCAN relaxation in a fixed cell, 2 runs (spin-polarised, cell with vacuum): 3.0 min (52 atoms, 40 k-points, 5 steps) and 11 min (78 atoms, 24 k-points, 7 steps) on 16 vCPUs.", "r²SCAN relaxation in a fixed cell (78 atoms, 16 k-points, spin-polarised, cell with vacuum, 8 steps): 16 s on one H100 GPU.", "r²SCAN single point (26 atoms, 121 k-points, spin-polarised, cell with vacuum): 92 s on 4 vCPUs (AMD EPYC).", "r²SCAN single point, 6 runs (spin-polarised): from 28 s (26 atoms, 605 k-points) to 8.1 min (26 atoms, 561 k-points) on 16 vCPUs (AMD EPYC), summing to 23 min.", "r²SCAN single point (26 atoms, 660 k-points, spin-polarised): 9 s on one H100 GPU.", "Together these used 11 vCPU-hours and 25 s of an H100.", "These runs were for 4 cuts of its faces together."]}}